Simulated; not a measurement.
{"formula": "ScMg5Au6", "space_group": "Immm", "property": "orbital make-up of the electronic states", "method": {"name": "r²SCAN, with Löwdin's projections of the states", "program": "our DFT code", "known_error": "In our tests on 61 crystals, our DFT code and VASP agreed within 0.05 eV on a centre and 1 point on a share nine times in ten, but another choice of orbitals often changes a share by 10 to 60% of itself, and typically moves a centre by 0.1 eV, or by 0.3 for an early metal's d and 0.7 for a metal's p."}, "notes": ["Our DFT code projects the states on free atoms' orbitals, made orthogonal by Löwdin's method, and our own script averages over energy, so counts and shares are approximate.", "A shell's centre is the mean energy of the middle 80% of its filled states, over all its element's atoms, and its marks are the means around their 10% and 90% points. Its count includes its share of the bonds, so a formally empty shell has one too.", "Energies are from the Fermi level, and states are counted down to −12 eV, or −17 for Sc 3d. A shell may have gaps between its marks, so its centre is a mean and needn't be a level. Weight in a distant band can pull a mark far out, and the centre too.", "Densities of states are of both spins, and are converged to about 5%, except beside narrow peaks and in dips. Those at the Fermi level are averaged over about 0.1 eV, so beside a steep edge they take in its tail.", "The d shell of Sc is wide enough to take in part of the neighbours' states, so its weight in the filled states and at the Fermi level can be too high.", "These states are calculated without spin–orbit coupling, which would split Au 5d."], "caution": "Some of these results are doubtful; see the notes after them.", "structure": {"cell": {"a": 4.665, "b": 6.586, "c": 13.963}, "sites": [["Sc", "2a", 0, 0, 0], ["Mg", "2d", 0.5, 0, 0.5], ["Mg", "4i", 0, 0, 0.3336], ["Mg", "4j", 0.5, 0, 0.1668], ["Au", "4h", 0, 0.2508, 0.5], ["Au", "8l", 0, 0.2511, 0.1668]], "relaxed_in": "r²SCAN", "starting_structure": "a calculated one from the Alexandria database"}, "values": {"filled_shells": {"Sc 3d": {"electrons_per_atom": 2.0, "centre_eV": -2.69, "lower_mark_eV": -6.0, "upper_mark_eV": -0.2}, "Au 5d": {"electrons_per_atom": 9.8, "centre_eV": -5.09, "lower_mark_eV": -6.1, "upper_mark_eV": -4.0}}, "states_at_the_fermi_level_per_eV_per_atom": 0.35, "mean_states_per_eV_per_atom_in_ranges_from_the_fermi_level": {"−1.5 to 0 eV": 0.32, "−0.3 to 0 eV": 0.34, "0 to 0.3 eV": 0.35, "0 to 1.5 eV": 0.38}, "shares_at_the_fermi_level_percent": {"Sc 3d": 25, "Au 5d": 8, "the rest": 67}, "states_at_the_fermi_level_per_eV_per_atom_of_its_element": {"Sc 3d": 1.03, "Au 5d": 0.055}}, "ground_state": {"method": "r²SCAN", "program": "our DFT code", "energy_above_hull_meV_per_atom": 13, "magnetic_order": "none"}, "notes_on_the_results": {"notes": ["Within 1.5 eV of the Fermi level the density of states, per eV and atom and averaged over about 0.1 eV, is highest (0.44) at +1.30 eV. Within 1.5 eV of the Fermi level it is lowest (0.26) at the lower end of that range.", "The rest of the states lies in shells that aren't named, such as most elements' outer s, or in no orbital, as between the atoms. At the Fermi level it is so large that the named shells are a poor description. Most metals' empty p shells aren't projected on, so their neighbours' counts and shares take in part of that weight."]}, "run_times": {"this_property": ["Our DFT code, r²SCAN single point with density of states (12 atoms, 8×8×8 k-mesh, 15×15×15 k-mesh for the density of states): 62 s on 16 vCPUs (AMD EPYC)."]}}